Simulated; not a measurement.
{"formula": "Na2PdNpO6", "space_group": "R-3", "property": "Mössbauer parameters", "of": {"nucleus": "237Np"}, "method": {"name": "r²SCAN", "program": "dft", "known_error": "In our tests its isomer shifts missed 6 measured ones by 6 mm/s on average, of a range of 92."}, "notes": ["The parameters are for atoms at rest. They are calculated with harder PAW data than usual. Velocities are for the γ ray of 59.54 keV. The coupling is eQVzz, for the ground level's tabulated quadrupole moment Q of +3886 mb (Stone, IAEA, INDC(NDS)-0833, 2021).", "The isomer shift is against NpAl₂, from the density at the nucleus by a straight line that is fitted to the measured shifts of 6 sites. So few sites, of which only one is in a metal, make the known error itself unsure. The one of Np(VI) was missed by 16 mm/s when it was left out of the fit. We haven't compared this nucleus's calculated couplings with measured ones.", "Spin–orbit coupling is left out, which can move the gradients at and beside Np. In our tests it moved some heavy elements' by next to nothing, and Bi's in Bi₂Se₃ by over half.", "The gradients are those of the magnetic state, whose order, uneven filling of the orbitals or slight distortion can give a site a gradient or an asymmetry that the structure's symmetry forbids.", "The line was fitted to shifts from −57 to +35 mm/s, so one outside that range may be further off.", "The remaining notes are on the crystal's structure and ground state.", "A partly filled 5f shell has several states in r²SCAN, and a calculation can end in one that is up to 0.1 eV per atom above the lowest, with another gap and another ranking of the magnetic orders.", "The ground state's moments on neptunium are the spins alone, without the orbital moments that spin–orbit coupling brings. The real moments on neptunium, and their order, may be quite different, or they may vanish.", "r²SCAN puts the filled 5f levels of neptunium too high and the empty ones too low, so the real gap may be much wider than r²SCAN's, as it was by 1.5 to 2 eV in our tests of three dioxides.", "r²SCAN can choose the wrong magnetic order, or give one to a crystal that really has none."], "structure": {"cell": {"a": 5.57, "c": 13.642}, "sites": [["Na", "6c", 0, 0, 0.25], ["Pd", "3a", 0, 0, 0], ["Np", "3b", 0, 0, 0.5], ["O", "18f", 0.0042, 0.4247, 0.7486]], "relaxed_in": "r²SCAN", "starting_structure": "a calculated one from the Alexandria database"}, "values": {"sites": {"Np": {"isomer_shift_mm_per_s": -61, "quadrupole_coupling_mm_per_s": null}}}, "ground_state": {"method": "r²SCAN", "program": "dft", "energy_above_hull_meV_per_atom": 45, "magnetic_order": "antiferromagnetic"}, "notes_on_the_results": {"notes": ["At Np the calculation gives a quadrupole coupling eQVzz of −13.87 mm/s, from Vzz = −7.09 along c and η = 0.01, with Vzz in 10²¹ V/m².", "No quadrupole coupling is given as a value, since the f shell may be partly filled, and this calculation can't be relied on for which of its orbitals are filled.", "No hyperfine field is given, since at Np it usually comes mostly from the 5f electrons' orbital moment, which needs spin–orbit coupling."]}, "run_times": {"this_property": ["r²SCAN single point with electric field gradients (20 atoms, 200 k-points, spin-polarised, 800 eV cutoff): 3.9 min on 16 vCPUs (Intel Xeon)."]}}